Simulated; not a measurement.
{"property": "adsorption energy", "adsorbate": "thiophene", "adsorbate_name": "thiophene", "adsorbate_formula": "C4H4S", "surface": "bare β-Mo₂N(001)", "series": ["Adsorption of aromatic rings on bare β-Mo₂N(001), changing the ring", "Adsorption of thiophene on the bare (100) faces of cubic nitrides and carbides, changing the compound"], "definition": "The energy of the slab with one adsorbate, less those of the relaxed clean slab and the free adsorbate, so that a negative one means binding. It has no zero-point, thermal or spin–orbit term.", "method": "Plane-wave PAW DFT, with a dipole correction and Gaussian smearing of 0.2 eV, extrapolated to none. r²SCAN+rVV10 relaxed the slabs at a cutoff of 570 eV with a shifted 2×2 mesh, and their energies are single points with a Γ-centred 3×3 mesh. rev-vdW-DF2 and vdW-DF2 each relaxed the lowest structure and its references again, with no search of its own (so a looser form may be lower in it) and with the slab scaled to its own lattice, at 510 eV (570 for vdW-DF2). The free adsorbate is in a box, at Γ with 0.01 eV of smearing, relaxed from a conformer that the learned potential OrbMol chose. The DFT code's cutoffs are the middle of a smooth edge, and its single points have its search for lower electronic states. The slab's runs have no spin, though r²SCAN+rVV10 would lower the clean one's free energy at this smearing by 0.04 eV by making it magnetic, which is probably an artefact.", "slab": "The slab was cut from the bulk crystal, with 4 atomic layers. The lowest 2 are held at the bulk's places. The best arrangements from annealing with the learned potential PET-MAD-S were at most 0.01 eV lower in DFT. Its cell has 64 Mo and 32 N, and one adsorbate on one side, which is 0.69 per nm².", "search": "The learned potential PET-MAD with D3 and another learned potential proposed poses from 240 starts and 64 further moves. DFT took a few steps in 10 trials, and went on to relax 3. The search was for the whole molecule, and didn't look for its reactions, whose products may lie much lower. Starts were put in contact, so a barrier may lie between the gas and a structure here.", "known_errors": "Against 5 measured energies of small molecules on RuO₂, IrO₂ and TiN, r²SCAN+rVV10 failed our check. It missed them by 0.47 eV on average (41% of their mean), mostly binding too strongly. The other methods' errors in the energies were 31% in rev-vdW-DF2, 17% in vdW-DF2 and 36% in RPBE. None of those adsorbates had S. Against the RPA on its own structures, on Cu, Ru, Mo and TiN, r²SCAN+rVV10 bound molecules more strongly by 0.42 eV on average (44%, in 38 cases), and atoms and radicals by 0.45 eV (12%, in 17). rev-vdW-DF2 did so by 21% and 13%. In 70 random cases, two searches that were at least as thorough as this one differed by over 0.05 eV in five (by up to 1.2 eV, or about 50%), and in a sixth only one of them found a minimum with the molecule whole. So a lower structure is missed in a few per cent or more. In 25 cases, 1.3 to 2 times the area moved the energy by 0.02 eV on average (1%), and 0.19 at most. On ten metallic faces two more held layers moved CO's and O's energies by 0.06 eV on average (2%), and by 0.13 at most.", "notes": ["The energies here count from a higher, metastable form."], "adsorption_energy_eV": {"r²SCAN+rVV10": -2.92, "rev-vdW-DF2": -2.62, "vdW-DF2": -1.61}, "agreement": "The 3 functionals agree on the sign. They span 1.31 eV, or 45% of r²SCAN+rVV10's value.", "log10_of_the_desorption_rate_per_s": {"about": "Only an estimate, which takes the binding energy for the barrier. Its prefactor of 1e16 per second is assumed, and could be off by two or three powers of ten. Each 0.1 eV of error in the energy is about another, and r²SCAN+rVV10 mostly binds too strongly, so the true rate is probably higher, and may lie outside the range. A reaction may come first.", "150 °C": {"r²SCAN+rVV10": -19, "range_over_the_functionals": [-19, -3]}, "300 °C": {"r²SCAN+rVV10": -10, "range_over_the_functionals": [-10, 2]}}, "in_r²SCAN+rVV10": {"geometry": {"about": "A bond here is a distance within 0.4 Å of the sum of two covalent radii, or 0.3 Å with H.", "binding": "Its S is bonded to 1 Mo of the surface; 4 of its C are each bonded to 1 Mo of the surface.", "bonds_to_the_surface": {"adsorbate S (which had bonds to 2 C) to surface Mo (which had 3 N among its neighbours)": {"ang": [2.52], "bond_index_ICOBI": [0.5]}, "adsorbate C (which had bonds to 1 C, 1 H and 1 S) to surface Mo (which had 2 N among its neighbours)": {"ang": [2.24, 2.24], "bond_index_ICOBI": [0.6, 0.6]}, "adsorbate C (which had bonds to 2 C and 1 H) to surface Mo (which had 3 N among its neighbours)": {"ang": [2.41, 2.41], "bond_index_ICOBI": [0.34, 0.34]}}, "height_of_its_lowest_C_over_the_outermost_Mo_and_N_ang": 1.94, "its_most_changed_bonds_free_and_adsorbed_ang": {"S–C": [[1.709, 1.85], [1.709, 1.85]], "C–C": [[1.368, 1.482], [1.368, 1.482], [1.417, 1.412]], "C–H": [[1.078, 1.091], [1.078, 1.091], [1.081, 1.085], [1.081, 1.085]]}, "largest_move_in_the_slab_but_for_H_ang": {"N": 0.47}, "shortest_distance_to_its_periodic_images_ang": 7.99}, "parts_of_the_energy_eV": {"straining_the_slab": 0.71, "straining_the_adsorbate": 2.36, "joining_the_two_in_those_shapes": -5.99}, "rVV10's_term_within_the_whole_eV": -0.59, "bader_charges_e": {"net_on_the_adsorbate's_atoms": -0.96, "at_its_closest_bonds_before_and_after": {"adsorbate S (which had bonds to 2 C)": [0.26, -0.12], "adsorbate C (which had bonds to 1 C, 1 H and 1 S)": [-0.24, -0.31], "surface Mo (which had 2 N among its neighbours)": [0.62, 0.92], "adsorbate C (which had bonds to 2 C and 1 H)": [0.01, -0.18]}}, "dipole_of_the_free_adsorbate_debye": 0.51, "work_function_clean_and_covered_eV": [3.79, 3.71], "d_band_centre_of_the_clean_site_from_the_fermi_level_eV": {"Mo": -0.35}, "other_relaxed_structures": [{"binding": "Its S is bonded to 1 Mo of the surface; 4 of its C are each bonded to 1 Mo of the surface.", "closest_bonds": ["adsorbate S (which had bonds to 2 C) to surface Mo (which had 2 N among its neighbours), 2.52 Å", "adsorbate C (which had bonds to 1 C, 1 H and 1 S) to surface Mo (which had 3 N among its neighbours), 2.24 Å"], "energy_from_the_same_zero_eV": -2.75}, {"binding": "2 of its C are each bonded to 1 Mo of the surface; 2 of its C are each bonded to 2 Mo of the surface; 2 of its H are each bonded to 1 Mo of the surface.", "closest_bonds": ["adsorbate C (which had bonds to 1 C, 1 H and 1 S) to surface Mo (which had 2 N among its neighbours), 2.22 Å", "adsorbate C (which had bonds to 1 C, 1 H and 1 S) to surface Mo (which had 3 N among its neighbours), 2.23 Å"], "energy_from_the_same_zero_eV": -2.16}], "structure": {"about": "In Å, from the slab's nearest atom, with z along the outward normal.", "cell_ang": [[12.014, 0.0, 0.0], [0.0, 12.014, 0.0], [0.0, 0.0, 27.0]], "adsorbate": ["C -2.89 1.01 2.24", "C -1.89 0.01 2.24", "C -0.49 0.49 2.13", "S -0.58 2.32 2.41", "C -2.41 2.41 2.13", "H -3.87 0.82 2.66", "H -2.08 -0.97 2.66", "H 0.20 0.05 2.85", "H -2.85 3.10 2.85"], "nearest_atoms_of_the_slab": ["Mo 0.00 0.00 0.00", "Mo -2.90 2.90 0.00", "Mo -3.00 -0.10 0.10", "Mo 0.12 3.02 0.10", "N -1.43 1.47 -0.12", "N -4.45 4.48 0.35", "N 1.58 -1.55 0.35", "N -4.48 -1.58 0.40", "Mo -2.94 -3.07 -0.04", "Mo -5.97 -0.04 -0.04", "N 1.61 4.51 0.39"]}}, "as_the_other_functionals_relaxed_it": {"rev-vdW-DF2": {"lattice_longer_by_percent": 0.3, "bond_from_its_S_to_Mo_ang": 2.53}, "vdW-DF2": {"lattice_longer_by_percent": 2.9, "bond_from_its_S_to_Mo_ang": 2.61}}, "orbital_levels_from_the_vacuum_eV": {"about": "An empty level within 1.2 eV of the vacuum is left out.", "r²SCAN+rVV10": {"free_adsorbate": {"highest_filled": -6.04}}}, "runs_below": "They are those on the slab with its adsorbate, and any that ran out of memory. The references' had like inputs, and are left out with their warnings. The first steps were stopped after six on purpose, which the DFT code can call a failure.", "run_times": ["relaxations with a learned potential, and not DFT (105 atoms): 28 s on one shared H100.", "search for poses with the learned potential PET-MAD-S 1.6.0 and D3 (105 atoms): 736 s on 16 vCPUs (Intel Xeon).", "r²SCAN+rVV10 first steps from several poses in the DFT code, 3 runs (105 atoms): 509 to 2,456 s each on 8 vCPUs (AMD EPYC, Intel Xeon).", "r²SCAN+rVV10 relaxation (105 atoms): 143 s on 8 vCPUs (AMD EPYC).", "r²SCAN+rVV10 single point, 3 runs (105 atoms): 316 to 670 s each on 16 vCPUs (AMD EPYC).", "rev-vdW-DF2 relaxation (105 atoms): 237 s on 8 vCPUs (AMD EPYC).", "rev-vdW-DF2 single point (105 atoms): 239 s on 16 vCPUs (Intel Xeon).", "vdW-DF2 relaxation (105 atoms): 343 s on 8 vCPUs (AMD EPYC).", "vdW-DF2 single point (105 atoms): 178 s on 16 vCPUs (Intel Xeon)."]}